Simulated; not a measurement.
{"formula": "V2Ru3Ga", "space_group": "P4/mmm", "property": "magnetic ground state among collinear orders", "method": {"name": "r²SCAN", "program": "dft", "known_error": "On metals of V to Ni other than oxides and halides in our tests, it told rightly whether a magnet has a net moment or is an antiferromagnet in 82 of 96, made strong magnets' net moments 14% too large on average, and gave moments to 13 of 22 that have no magnetic order. Its competing phases and elements may have used any of our builds. Put on one zero, their energies agreed within 0.13 meV per atom in nine of ten, but about one magnetic run in fifty ended in another state."}, "notes": ["The moments are spins alone, and a site's is that within a sphere whose radius is about 0.4 of its atom's shortest bond.", "A label such as Ru1 counts that element's sites, in the structure's order.", "The polarisation is averaged over about 0.1 eV.", "Moments that are too large can reverse the polarisation's sign, as they do in iron.", "In our tests r²SCAN made most magnetic metals' net moments too large, a few by over half. A weak moment can be several times too large, and even a large one may not be real."], "caution": "Some of these results are doubtful; see the notes after them.", "values": {"magnetic_order": "ferromagnetic", "kind_of_order_is_decided_in_this_method": false, "net_moment_μB_per_formula_unit": 0.72, "magnetisation_T": 0.1, "site_moments_μB": {"V": 0.42, "Ru1": -0.04, "Ru2": -0.08}, "spin_polarisation_at_fermi_level_percent": 45, "list_of_orders": [{"order": "parallel spins", "energy_meV_per_magnetic_atom": 0}, {"order": "spins opposed in none of the V–V pairs at 3.03 Å and all at 5.93 Å", "energy_meV_per_magnetic_atom": 0.3}, {"order": "spins opposed in all of the V–V pairs at 3.03 Å and none at 5.93 Å", "energy_meV_per_magnetic_atom": 2.3}, {"order": "spins opposed in all of the V–V pairs at 3.03 Å and all at 5.93 Å", "energy_meV_per_magnetic_atom": 3.8}]}, "structure": {"cell": {"a": 2.992, "c": 8.963}, "sites": [["V", "2g", 0, 0, 0.1693], ["Ru", "1c", 0.5, 0.5, 0], ["Ru", "2h", 0.5, 0.5, 0.3283], ["Ga", "1b", 0, 0, 0.5]], "relaxed_in": "r²SCAN", "starting_structure": "a calculated one from the Alexandria database"}, "ground_state": {"method": "r²SCAN", "program": "dft", "energy_above_hull_meV_per_atom": 43}, "notes_on_the_results": {"notes": ["By their coarse meshes of k-points, the list's energies can be several meV off.", "The magnetic order is undecided, since the lowest states are too close to rank with confidence. One of them has opposed spins and no net moment, and the values are for another. DFT often gives a metal weak moments that the real one lacks, so this one's may not be real.", "This is the lowest state found from 13 collinear starts. The list's distances and energies, per V, are from rougher runs with fewer k-points, on the structure relaxed from parallel spins. The list leaves out the state without moments, which lies at +7.4."]}}